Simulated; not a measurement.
{"formula": "Tl4ZnCl6", "space_group": "Cc", "property": "relaxed structure and formation energy", "method": {"name": "r²SCAN+rVV10", "program": "our DFT code"}, "notes": ["The values with spin–orbit coupling rest on a further run, with no atom moved. All the others leave it out. In our tests on six compounds, our DFT code and VASP differed by 0.01 eV per atom on average in the coupling's effect on the formation energy.", "The hull is built from a list of measured and predicted phases of these elements, in the same method. Most of those were relaxed by a learned potential and then loosely by DFT, which in a few left the potential's cell as it was.", "Without spin–orbit coupling, which lowers free atoms of Tl, Pb, Bi and Po, the cohesive energy is too high.", "A label such as Tl1 counts that element's sites, in the structure's order.", "The formation energy is relative to hcp Tl, hcp Zn and Cl₂ molecules.", "Our list of phases has no other structure of this formula, so none was compared.", "Without spin–orbit coupling, the gap in r²SCAN+rVV10 of a halide of Tl or Pb is typically about 10% too narrow.", "With spin–orbit coupling a gap in r²SCAN+rVV10 is usually too narrow, so it needn't be nearer the real one than the gap without."], "caution": "Some of these results are doubtful; see the notes after them.", "values": {"formation_energy_eV_per_atom": -1.259, "energy_above_hull_meV_per_atom": 40, "cohesive_energy_eV_per_atom": 2.98, "band_gap_eV": 3.56, "gap_is_direct": false, "least_direct_gap_eV": 3.58, "density_g_per_cm3": 5.78, "volume_Å3_per_atom": 28.59, "magnetic_order": "none", "formation_energy_with_spin_orbit_eV_per_atom": -1.194, "band_gap_with_spin_orbit_eV": 3.29, "least_direct_gap_with_spin_orbit_eV": 3.3, "dimensions_of_bonding": 3, "is_polar": true, "nearest_neighbours_Å": {"Zn–Cl": 2.24, "Tl–Cl": 3.01}, "neighbours": {"Tl1": "7 Cl at 3.05 to 3.60 Å and 1 Zn at 3.51 Å [1 more Cl at 4.20 Å]", "Tl2": "8 Cl at 3.01 to 3.71 Å", "Tl3": "7 Cl at 3.04 to 3.72 Å and 1 Tl at 3.76 Å [1 more Cl at 4.02 Å]", "Tl4": "8 Cl at 3.11 to 3.52 Å, 1 Zn at 3.75 Å and 1 Tl at 3.76 Å [1 more Cl at 4.10 Å]", "Zn": "4 Cl (2 at 2.24, 1 at 2.25 and 1 at 2.26 Å) [ZnCl₄ tetrahedron, angles 106 to 112°]", "Cl1": "5 Tl at 3.01 to 3.48 Å", "Cl2, Cl4 and Cl6": "1 Zn at 2.24 to 2.26 Å and 5 Tl at 3.09 to 3.63 Å", "Cl3": "5 Tl at 3.05 to 3.61 Å", "Cl5": "1 Zn at 2.24 Å and 3 Tl (1 at 3.12, 1 at 3.33 and 1 at 3.45 Å)"}, "lowest_mixture_of_other_formulas": [{"formula": "Tl3ZnCl5", "space_group": "I4/mcm", "share_of_atoms": 0.818, "formation_energy_eV_per_atom": -1.317, "structure_is_from": "Alexandria"}, {"formula": "TlCl", "space_group": "Pm-3m", "share_of_atoms": 0.182, "formation_energy_eV_per_atom": -1.214, "structure_is_from": "the Materials Project"}], "energy_above_that_mixture_meV_per_atom": 40}, "structure": {"cell": {"a": 16.603, "b": 6.412, "c": 12.339, "beta": 106.72}, "sites": [["Tl", "4a", 0, 0.0814, 0], ["Tl", "4a", 0.0582, 0.3896, 0.329], ["Tl", "4a", 0.1891, 0.1604, 0.7283], ["Tl", "4a", 0.3185, 0.2822, 0.1686], ["Zn", "4a", 0.3047, 0.1968, 0.4893], ["Cl", "4a", 0.0129, 0.1673, 0.7554], ["Cl", "4a", 0.1858, 0.0179, 0.472], ["Cl", "4a", 0.1222, 0.4221, 0.1169], ["Cl", "4a", 0.2809, 0.5108, 0.404], ["Cl", "4a", 0.3944, 0.0149, 0.4203], ["Cl", "4a", 0.3711, 0.2509, 0.6741]], "relaxed_in": "r²SCAN+rVV10", "before_relaxation": {"source": "a calculated one from the Alexandria database", "space_group": "Cc", "cell": {"a": 15.933, "b": 8.333, "c": 14.026, "beta": 117.65}, "sites": [["Tl", "4a", 0, 0.0809, 0], ["Tl", "4a", 0.0581, 0.385, 0.3148], ["Tl", "4a", 0.2194, 0.1407, 0.8218], ["Tl", "4a", 0.3277, 0.2839, 0.1703], ["Zn", "4a", 0.2861, 0.2638, 0.5848], ["Cl", "4a", 0.041, 0.242, 0.8334], ["Cl", "4a", 0.133, 0.2226, 0.554], ["Cl", "4a", 0.1601, 0.1859, 0.2143], ["Cl", "4a", 0.2814, 0.475, 0.4759], ["Cl", "4a", 0.3592, 0.0469, 0.5573], ["Cl", "4a", 0.3712, 0.3456, 0.7616]]}}, "notes_on_the_results": {"notes": ["DFT reaches this structure both by itself and after a learned potential has taken the relaxation's first steps. No distortion of lower symmetry was looked for, except any that an order of spins or orbitals brings, so the crystal may be unstable against one.", "The crystal's relaxation moved far from the starting structure.", "Through its 7 to 8 Cl, each Tl shares faces with 3 to 5 Tl and 0 to 1 Zn, edges with 4 to 7 Tl and 0 to 3 Zn, and corners with 7 to 9 Tl and 0 to 2 Zn. Through its 4 Cl, Zn shares a face with 1 Tl, edges with 6 Tl, and corners with 4 Tl.", "No moments survive from a start with parallel spins.", "The band gap is indirect, from the zone-boundary point k = (0.5, 0.5, 0) to a point near k = (0, 0.52, 0). At their nearest, the two edges' k-points lie 0.20 Å⁻¹ apart. The least direct gap lies at a point near k = (0.14, 0.5, −0.01). Here k is in the reciprocal axes of the conventional cell."], "on_the_method": {"known_error": "On compounds with a large volume per atom in our tests, it missed measured formation enthalpies by 0.06 eV per atom and volumes by 1.7% on average. Its competing phases and elements may have used any of our builds. Put on one zero, their energies agreed within 0.13 meV per atom in nine of ten, but about one magnetic run in fifty ended in another state."}}, "run_times": {"relaxation_and_ground_state": ["The learned potential PET-MAD, first guess at the structure, which DFT may not use (22 atoms): 32 s on 4 vCPUs (AMD EPYC).", "Our DFT code, r²SCAN+rVV10 single point, 2 runs (22 atoms, spin-polarised): 18 s (12 k-points) and 27 s (16 k-points) on 16 vCPUs (Intel Xeon).", "Our DFT code, r²SCAN+rVV10 single point (22 atoms, 15 k-points): 37 s on 4 vCPUs (Intel Xeon).", "Our DFT code, r²SCAN+rVV10 relaxation, 4 runs (22 atoms): from 10 s (15 k-points, 2 steps) to 37 s (12 k-points, 15 steps) on 16 vCPUs (Intel Xeon), summing to 91 s.", "Our DFT code, r²SCAN+rVV10 single point with band energies, 4 runs (22 atoms, 25 k-points): from 15 s (bands at 15 k-points) to 38 s (bands at 57 k-points) on 16 vCPUs (Intel Xeon), summing to 1.9 min.", "Our DFT code, r²SCAN+rVV10+SOC single point with band energies, 2 runs (22 atoms, 15 k-points): 50 s (with a search for the band edges over many further k-points) and 73 s (bands at 13 k-points) on 16 vCPUs (Intel Xeon).", "Together these used 1.7 vCPU-hours."]}}